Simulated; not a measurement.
{"formula": "PdAu2F8", "space_group": "C2/m", "property": "orbital make-up of the electronic states", "method": {"name": "r²SCAN+rVV10, with Löwdin's projections of the states", "program": "our DFT code", "known_error": "In our tests on 61 crystals, our DFT code and VASP agreed within 0.05 eV on a centre and 1 point on a share nine times in ten, but another choice of orbitals often changes a share by 10 to 60% of itself, and typically moves a centre by 0.1 eV, or by 0.3 for an early metal's d and 0.7 for a metal's p."}, "notes": ["Our DFT code projects the states on free atoms' orbitals, made orthogonal by Löwdin's method, and our own script averages over energy, so counts and shares are approximate.", "A shell's centre is the mean energy of the middle 80% of its filled states, over all its element's atoms, and its marks are the means around their 10% and 90% points. Its count includes its share of the bonds, so a formally empty shell has one too.", "What a shell has below the lowest energy that is counted, as in the 2s bands of N, O and F, is left out, so its count can be short.", "Energies are from the valence-band top, and states are counted down to −12 eV. A shell may have gaps between its marks, so its centre is a mean and needn't be a level. Weight in a distant band can pull a mark far out, and the centre too.", "The shares of the highest filled and the lowest empty state are means over any states that are degenerate with them. Those within 0.3 eV can differ, since a flatter band nearby can outweigh that state.", "The rest of the states lies in shells that aren't named, such as most elements' outer s, or in no orbital, as between the atoms. Most metals' empty p shells aren't projected on, so their neighbours' counts and shares take in part of that weight.", "These states are calculated without spin–orbit coupling, which would split Au 5d.", "The remaining notes are on the crystal's structure and ground state.", "Without a U, the gap in r²SCAN+rVV10 of a compound with moments on an open d shell can be several times too narrow.", "With spin–orbit coupling a gap in r²SCAN+rVV10 is usually too narrow, so it needn't be nearer the real one than the gap without.", "r²SCAN+rVV10 can choose the wrong magnetic order, or give one to a crystal that really has none."], "caution": "The crystal's structure or ground state is in some doubt; see the notes after the results.", "values": {"filled_shells": {"Pd 4d": {"electrons_per_atom": 7.7, "centre_eV": -3.68, "lower_mark_eV": -6.8, "upper_mark_eV": -1.1}, "Au 5d": {"electrons_per_atom": 9.1, "centre_eV": -2.39, "lower_mark_eV": -5.7, "upper_mark_eV": -0.8}, "F 2p": {"electrons_per_atom": 5.5, "centre_eV": -4.08, "lower_mark_eV": -6.4, "upper_mark_eV": -1.4}}, "shares_within_0.3_eV_of_the_valence_band_top_percent": {"Au 5d": 43, "F 2p": 38, "Pd 4d": 14, "the rest": 5}, "shares_within_0.3_eV_of_the_conduction_band_bottom_percent": {"Au 5d": 37, "F 2p": 35, "Pd 4d": 22, "the rest": 6}, "shares_of_the_highest_filled_state_percent": {"Au 5d": 45, "F 2p": 42, "Pd 4d": 9, "the rest": 4}, "shares_of_the_lowest_empty_state_percent": {"Au 5d": 36, "F 2p": 31, "Pd 4d": 26, "the rest": 7}}, "structure": {"cell": {"a": 8.854, "b": 7.364, "c": 4.887, "beta": 102.06}, "sites": [["Pd", "2a", 0, 0, 0], ["Au", "4i", 0.3162, 0, 0.5328], ["F", "4i", 0.1862, 0, 0.8287], ["F", "4i", 0.4495, 0, 0.2399], ["F", "8j", 0.1115, 0.171, 0.2682]], "relaxed_in": "r²SCAN+rVV10", "starting_structure": "a calculated one from the Alexandria database"}, "ground_state": {"method": "r²SCAN+rVV10", "program": "our DFT code", "energy_above_hull_meV_per_atom": 112, "magnetic_order": "antiferromagnetic"}, "notes_on_the_results": {"notes": ["The remaining notes are on the crystal's structure and ground state.", "Another structure of this formula, a measured one (COD 1510405) in space group P2_1/c, lies 84 meV per atom below the crystal.", "Against the structure on which the magnetic orders were first compared, the lowest one's relaxation shifts atoms by up to 0.11 Å."]}, "run_times": {"this_property": ["Our DFT code, r²SCAN+rVV10 single point with density of states (11 atoms, 150 k-points, 1,200-point k-mesh for the density of states, spin-polarised): 89 s on 16 vCPUs (AMD EPYC)."]}}